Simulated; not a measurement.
{"formula": "Mg14ZnVO16", "space_group": "Pmmm", "property": "electric field gradients and quadrupole couplings", "method": {"name": "r²SCAN+U (U = 1 eV on V)", "program": "dft", "known_error": "In our tests on 74 crystals, none a known magnet or with a U, 83 quadrupole couplings lay typically 10% from the measured ones, but small ones can be far off, and in four salts with nearly degenerate d orbitals Fe's Mössbauer splittings were mostly 1.6 to 3 times too large."}, "notes": ["The gradients are for atoms at rest. Vzz is the tensor's principal value of largest size. A coupling is the size of eQVzz/h, for the isotope's tabulated quadrupole moment Q (Stone, IAEA, INDC(NDS)-0833, 2021). A site's number counts its element's sites in the structure's order.", "The gradients are those of the magnetic state, whose order, uneven filling of the orbitals or slight distortion can give a site a gradient or an asymmetry that the structure's symmetry forbids. Where it makes a site's atoms differ, the largest is given. An NQR line leaves out the hyperfine field of that order, which would split it.", "The remaining notes are on the crystal's structure and ground state.", "In our tests on oxides, the gap in r²SCAN with a U missed measured ones by 0.5 eV on average, and was about as often too wide as too narrow.", "r²SCAN+U can choose the wrong magnetic order, or give one to a crystal that really has none."], "caution": "Some of these results are doubtful; see the notes after them.", "structure": {"cell": {"a": 4.219, "b": 8.438, "c": 8.438}, "sites": [["Mg", "1a", 0, 0, 0], ["Mg", "1c", 0, 0, 0.5], ["Mg", "2o", 0.5, 0.25, 0], ["Mg", "2p", 0.5, 0.2492, 0.5], ["Mg", "2s", 0.5, 0, 0.2499], ["Mg", "2t", 0.5, 0.5, 0.2489], ["Mg", "4u", 0, 0.2496, 0.2494], ["Zn", "1e", 0, 0.5, 0], ["V", "1g", 0, 0.5, 0.5], ["O", "1b", 0.5, 0, 0], ["O", "1d", 0.5, 0, 0.5], ["O", "1f", 0.5, 0.5, 0], ["O", "1h", 0.5, 0.5, 0.5], ["O", "2m", 0, 0.2461, 0], ["O", "2n", 0, 0.2451, 0.5], ["O", "2q", 0, 0, 0.2498], ["O", "2r", 0, 0.5, 0.2473], ["O", "4v", 0.5, 0.2507, 0.25]], "relaxed_in": "r²SCAN+U (U = 1 eV on V)", "starting_structure": "a calculated one from the Materials Project"}, "values": {"sites": {"Mg1": {"Vzz_1e21_V_per_m2": -0.26, "asymmetry": 0.12, "isotope": "25Mg", "quadrupole_coupling_size_MHz": 1.23, "highest_NQR_line_MHz": 0.369}, "Mg2": {"Vzz_1e21_V_per_m2": -0.36, "asymmetry": 0.08, "isotope": "25Mg", "quadrupole_coupling_size_MHz": 1.75, "highest_NQR_line_MHz": 0.524}, "Mg3": {"Vzz_1e21_V_per_m2": -0.038, "asymmetry": 0.03, "isotope": "25Mg", "quadrupole_coupling_size_MHz": 0.182, "highest_NQR_line_MHz": 0.054}, "Mg4": {"Vzz_1e21_V_per_m2": -0.039, "asymmetry": 0.1, "isotope": "25Mg", "quadrupole_coupling_size_MHz": 0.186, "highest_NQR_line_MHz": 0.056}, "Mg5": {"Vzz_1e21_V_per_m2": 0.108, "asymmetry": 0.05, "isotope": "25Mg", "quadrupole_coupling_size_MHz": 0.522, "highest_NQR_line_MHz": 0.156}, "Mg6": {"Vzz_1e21_V_per_m2": -0.181, "asymmetry": 0.02, "isotope": "25Mg", "quadrupole_coupling_size_MHz": 0.873, "highest_NQR_line_MHz": 0.262}, "Mg7": {"Vzz_1e21_V_per_m2": 0.04, "asymmetry": 0.8, "isotope": "25Mg", "quadrupole_coupling_size_MHz": 0.19, "highest_NQR_line_MHz": 0.052}, "Zn": {"Vzz_1e21_V_per_m2": -0.98, "asymmetry": 0.92, "isotope": "67Zn", "quadrupole_coupling_size_MHz": 2.89, "highest_NQR_line_MHz": 0.774}, "V": {"Vzz_1e21_V_per_m2": -0.89, "asymmetry": 0.32, "Vzz_axis": "along a (towards a neighbouring O)", "isotope": "51V", "quadrupole_coupling_size_MHz": 1.12, "highest_NQR_line_MHz": 0.237}, "O1": {"Vzz_1e21_V_per_m2": -0.153, "asymmetry": 0.71, "isotope": "17O", "quadrupole_coupling_size_MHz": 0.095, "highest_NQR_line_MHz": 0.026}, "O2": {"Vzz_1e21_V_per_m2": 0.189, "asymmetry": 0.65, "isotope": "17O", "quadrupole_coupling_size_MHz": 0.117, "highest_NQR_line_MHz": 0.033}, "O3": {"Vzz_1e21_V_per_m2": 3.58, "asymmetry": 0.07, "isotope": "17O", "quadrupole_coupling_size_MHz": 2.22, "highest_NQR_line_MHz": 0.665}, "O4": {"Vzz_1e21_V_per_m2": 1.73, "asymmetry": 0.0, "isotope": "17O", "quadrupole_coupling_size_MHz": 1.07, "highest_NQR_line_MHz": 0.322}, "O5": {"Vzz_1e21_V_per_m2": 1.52, "asymmetry": 0.06, "isotope": "17O", "quadrupole_coupling_size_MHz": 0.943, "highest_NQR_line_MHz": 0.283}, "O6": {"Vzz_1e21_V_per_m2": 0.92, "asymmetry": 0.12, "isotope": "17O", "quadrupole_coupling_size_MHz": 0.572, "highest_NQR_line_MHz": 0.171}, "O7": {"Vzz_1e21_V_per_m2": 0.158, "asymmetry": 0.83, "isotope": "17O", "quadrupole_coupling_size_MHz": 0.098, "highest_NQR_line_MHz": 0.027}, "O8": {"Vzz_1e21_V_per_m2": 2.87, "asymmetry": 0.05, "isotope": "17O", "quadrupole_coupling_size_MHz": 1.78, "highest_NQR_line_MHz": 0.533}, "O9": {"Vzz_1e21_V_per_m2": -0.013, "asymmetry": 0.95, "isotope": "17O", "quadrupole_coupling_size_MHz": 0.0081, "highest_NQR_line_MHz": 0.0022}}}, "ground_state": {"method": "r²SCAN+U", "program": "dft", "energy_above_hull_meV_per_atom": 26, "magnetic_order": "antiferromagnetic"}, "notes_on_the_results": {"notes": ["By Löwdin's projections, V's d orbitals hold 3.72 electrons, and dxy + dx²−y² − (dxz + dyz)/2 − dz² is −0.01, with z along the axis of Vzz. These counts move charge from anions to cations, so they compare only between sites with like neighbours, and to about 0.03 electron. A positive imbalance makes Vzz more positive, but uneven p orbitals, which aren't counted, often outweigh it.", "Where the asymmetry is near 1, Vzz's sign and axis say little."]}, "run_times": {"this_property": ["r²SCAN+U single point with electric field gradients (64 atoms, 90 k-points, spin-polarised): 1.8 min on 16 vCPUs (AMD EPYC).", "r²SCAN+U single point (64 atoms, 90 k-points, spin-polarised): 2.3 min on 16 vCPUs (AMD EPYC).", "Together these used 65 vCPU-minutes."]}}